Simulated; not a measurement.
{"formula": "LaFeGa2", "space_group": "Cmcm", "property": "electric field gradients and quadrupole couplings", "method": {"name": "r²SCAN", "program": "dft", "known_error": "In our tests on 74 crystals, none a known magnet or with a U, 83 quadrupole couplings lay typically 10% from the measured ones, but small ones can be far off, and in four salts with nearly degenerate d orbitals Fe's Mössbauer splittings were mostly 1.6 to 3 times too large."}, "notes": ["The gradients are for atoms at rest. Vzz is the tensor's principal value of largest size. A coupling is the size of eQVzz/h, for the isotope's tabulated quadrupole moment Q (Stone, IAEA, INDC(NDS)-0833, 2021).", "The gradients are those of the magnetic state, whose order, uneven filling of the orbitals or slight distortion can give a site a gradient or an asymmetry that the structure's symmetry forbids. Where it makes a site's atoms differ, the largest is given. An NQR line leaves out the hyperfine field of that order, which would split it.", "The remaining notes are on the crystal's structure and ground state.", "r²SCAN puts the magnetic metals Cr, Fe and Co too low in energy beside many of their compounds, so one that has been made can seem unstable, most of all where that element is among its competing phases.", "r²SCAN can give a metal moments that are too large, or that the real one lacks, and can choose the wrong order."], "caution": "Some of these results are doubtful; see the notes after them.", "values": {"sites": {"La": {"Vzz_1e21_V_per_m2": 9.0, "asymmetry": 0.36, "isotope": "139La", "quadrupole_coupling_size_MHz": 44.8, "highest_NQR_line_MHz": 9.48}, "Fe": {"Vzz_1e21_V_per_m2": -3.72, "asymmetry": 0.71}, "Ga": {"Vzz_1e21_V_per_m2": 6.89, "asymmetry": 0.14, "Vzz_axis": "at 83° to its shortest bond (to Fe)", "isotope": "69Ga", "quadrupole_coupling_size_MHz": 28.5, "highest_NQR_line_MHz": 14.3}}}, "structure": {"cell": {"a": 4.122, "b": 11.406, "c": 6.926}, "sites": [["La", "4c", 0, 0.0627, 0.25], ["Fe", "4c", 0, 0.7857, 0.25], ["Ga", "8f", 0, 0.3415, 0.06]], "relaxed_in": "r²SCAN", "starting_structure": "a guess, made by putting other elements into a known structure and scaling its cell"}, "ground_state": {"method": "r²SCAN", "program": "dft", "energy_above_hull_meV_per_atom": 247, "magnetic_order": "antiferromagnetic"}, "notes_on_the_results": {"notes": ["Among the atoms of Ga, Vzz lies along 2 different directions.", "By Löwdin's projections, Ga's p orbital along the axis of Vzz holds 0.72 electrons, and the two across it 0.84 each on average. These counts move charge from anions to cations, so they compare only between sites with like neighbours, and to about 0.03 electron. In our tests an imbalance of under 0.2 electron followed the gradient poorly.", "At La and Fe, a coarser mesh of k-points may change the gradient by up to a quarter, or by 0.04 × 10²¹ V/m² where it is small.", "The remaining notes are on the crystal's structure and ground state.", "Another structure of this formula, one built by analogy with a form of LaNiGa₂, in space group Cmmm, lies 83 meV per atom below the crystal."]}, "run_times": {"this_property": ["r²SCAN single point with electric field gradients, 2 runs (16 atoms, spin-polarised): 54 s (270 k-points) and 2.0 min (616 k-points) on 16 vCPUs (Intel Xeon).", "r²SCAN single point (16 atoms, 270 k-points, spin-polarised): 53 s on 16 vCPUs (Intel Xeon).", "Together these used 61 vCPU-minutes."]}}